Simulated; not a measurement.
{"formula": "CsRb4H5", "space_group": "Immm", "property": "orbital make-up of the electronic states", "method": {"name": "r²SCAN+rVV10, with Löwdin's projections of the states", "program": "our DFT code", "known_error": "In our tests on 61 crystals, our DFT code and VASP agreed within 0.05 eV on a centre and 1 point on a share nine times in ten, but another choice of orbitals often changes a share by 10 to 60% of itself, and typically moves a centre by 0.1 eV, or by 0.3 for an early metal's d and 0.7 for a metal's p."}, "notes": ["Our DFT code projects the states on free atoms' orbitals, made orthogonal by Löwdin's method, and our own script averages over energy, so counts and shares are approximate.", "A shell's centre is the mean energy of the middle 80% of its filled states, over all its element's atoms, and its marks are the means around their 10% and 90% points. Its count includes its share of the bonds, so a formally empty shell has one too.", "Energies are from the valence-band top, and states are counted down to −12 eV, or −17 for Cs 5p and Rb 4p. A shell may have gaps between its marks, so its centre is a mean and needn't be a level. Weight in a distant band can pull a mark far out, and the centre too.", "The shares of the highest filled and the lowest empty state are means over any states that are degenerate with them. Those within 0.3 eV can differ, since a flatter band nearby can outweigh that state.", "The empty d shell of Cs isn't projected on, so the other atoms' shares take in part of that weight.", "These states are calculated without spin–orbit coupling, which would split Cs 5p and Rb 4p.", "The remaining notes are on the crystal's structure and ground state.", "The gap in r²SCAN+rVV10 is typically 20 to 30% too narrow, by our tests."], "caution": "Some of these results are doubtful; see the notes after them.", "values": {"filled_shells": {"Cs 5p": {"electrons_per_atom": 6.0, "centre_eV": -8.17, "lower_mark_eV": -8.4, "upper_mark_eV": -8.0}, "Rb 4p": {"electrons_per_atom": 6.0, "centre_eV": -10.62, "lower_mark_eV": -10.8, "upper_mark_eV": -10.4}, "H 1s": {"electrons_per_atom": 1.6, "centre_eV": -0.55, "lower_mark_eV": -1.1, "upper_mark_eV": -0.2}}, "shares_within_0.3_eV_of_the_valence_band_top_percent": {"H 1s": 89, "the rest": 11}, "shares_within_0.3_eV_of_the_conduction_band_bottom_percent": {"H 1s": 3, "the rest": 97}, "shares_of_the_highest_filled_state_percent": {"H 1s": 94, "the rest": 6}, "shares_of_the_lowest_empty_state_percent": {"the rest": 100}}, "structure": {"cell": {"a": 4.243, "b": 6.037, "c": 21.309}, "sites": [["Cs", "2a", 0, 0, 0], ["Rb", "4i", 0, 0, 0.2026], ["Rb", "4i", 0, 0, 0.3986], ["H", "2d", 0.5, 0, 0.5], ["H", "4j", 0.5, 0, 0.1073], ["H", "4j", 0.5, 0, 0.3017]], "relaxed_in": "r²SCAN+rVV10", "starting_structure": "a calculated one from the Alexandria database"}, "ground_state": {"method": "r²SCAN+rVV10", "program": "our DFT code", "energy_above_hull_meV_per_atom": 6, "magnetic_order": "none"}, "notes_on_the_results": {"notes": ["The highest energy at which Cs 5p holds most of the states is −7.86 eV, and the next band begins 5.95 eV above that. The highest energy at which Rb 4p holds most of the states is −10.36 eV, and the next band begins 1.75 eV above that.", "The rest of the states lies in shells that aren't named, such as most elements' outer s, or in no orbital, as between the atoms. At the conduction-band bottom it is so large that the named shells are a poor description. Most metals' empty p shells aren't projected on, so their neighbours' counts and shares take in part of that weight."]}, "run_times": {"this_property": ["Our DFT code, r²SCAN+rVV10 single point with density of states (10 atoms, 6×6×6 k-mesh, 13×13×13 k-mesh for the density of states): 37 s on 16 vCPUs (Intel Xeon)."]}}